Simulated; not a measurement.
{"formula": "La6P2N", "space_group": "P2_1/c", "property": "Bader charges", "method": {"name": "r²SCAN+rVV10, with Bader's analysis of the density", "program": "our DFT code", "known_error": "In our tests on over 100 crystals, our DFT code's and VASP's mean charges of an element differed by 0.01 e in the median, and by about 0.3 e at most, in perchlorates, where our DFT code's match a calculation with all the electrons."}, "notes": ["Sites are numbered by element in the order of the structure's list, and are given only where an element's atoms differ by 0.05 e or more.", "A Bader charge is not an oxidation state: in a salt it's usually smaller, and in an alloy it also counts how the atoms share the space.", "Our own script averages the atoms' charges, and gives any maximum of the density on a bond between two like atoms of a non-metal or metalloid to those atoms.", "Electrons between the atoms, as in an electride, count as an atom's unless the density has a maximum there.", "The remaining notes are on the crystal's structure and ground state.", "r²SCAN+rVV10 can give a metal moments that are too large, or that the real one lacks, and can choose the wrong order."], "caution": "The crystal's structure or ground state is in some doubt; see the notes after the results.", "structure": {"cell": {"a": 6.608, "b": 7.705, "c": 11.54, "beta": 122.87}, "sites": [["La", "4e", 0.1028, 0.0356, 0.244], ["La", "4e", 0.1965, 0.7032, 0.0565], ["La", "4e", 0.3852, 0.174, 0.0478], ["P", "4e", 0.3219, 0.118, 0.7524], ["N", "2a", 0, 0, 0]], "relaxed_in": "r²SCAN+rVV10", "starting_structure": "a calculated one from the Alexandria database"}, "values": {"mean_charges_e": {"La": 0.91, "P": -1.86, "N": -1.77}, "charges_of_unlike_sites_e": {"La1": 0.93, "La2": 0.82, "La3": 0.99}, "mean_basin_volumes_Å3": {"La": 28.6, "P": 30.1, "N": 14.8}}, "ground_state": {"method": "r²SCAN+rVV10", "program": "our DFT code", "energy_above_hull_meV_per_atom": 44, "magnetic_order": "ferromagnetic", "kind_of_order_is_decided_in_this_method": false}, "notes_on_the_results": {"notes": ["The remaining notes are on the crystal's structure and ground state.", "The magnetic order is undecided, since no order with opposed spins was tried."]}, "run_times": {"this_property": ["Our DFT code, r²SCAN+rVV10 single point with Bader charges, 2 runs (18 atoms, 180 k-points, spin-polarised): 2.6 to 4.8 min each on 16 vCPUs (AMD EPYC)."]}}